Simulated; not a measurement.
{"series": "surface segregation, as the face changes (dopant: Ga; its sublattice: Si sites; crystal: 4H-SiC; cover: H)", "what_changes": "the face", "about": "These values are gathered from the members' own records, and the series may have further members that aren't given here. A pair of members is compared in the methods that have both. The methods disagree on it if two put it in opposite orders, each by more than any stated margin, and it's otherwise too close to tell if one is within that margin. Signs are counted likewise. A percentage is null where the mean size is within the margin. Agreement between methods doesn't show that they're right.", "quantities": [{"quantity": "the segregation energy from a deep layer to the lowest site in the outermost layer of the atoms that it replaces, with any cover left in place, in eV", "methods_and_checks": ["Plane-wave PAW DFT on slabs in VASP 6.6.1, with no zero-point terms. The structures were relaxed with r²SCAN+rVV10, and any other method is a single point on those. This sort of step missed our check against measurements. Against 6 measured segregation enthalpies on Si(001) and Ge(001), r²SCAN+rVV10 was off by 0.29 eV on average (53% of their mean size), and too low in 4. On the same structures the error was 0.30 eV (53%) in HSE06-D3(BJ), 0.26 eV (47%) in rev-vdW-DF2, 0.28 eV (51%) in RPBE. Of 9 differences over 0.3 eV between those cases, r²SCAN+rVV10 had the right sign in 8, and was off by 0.39 eV (72%) on average. The references are all one laboratory's, from growth that may not have reached equilibrium, and no compound was checked. These checks, and any counts of repeated searches, are from calculations in our DFT code, another code. On our DFT code's structures for 81 cases, VASP's barriers and energies differed from that code's by a mean 0.016 eV in r²SCAN+rVV10 (1.4% of their mean size), by 0.009 eV or less in HSE06-D3(BJ) and RPBE (under 1%), and by 0.031 eV in rev-vdW-DF2 (3%). In the 38 quickest of 64 cases that were repeated whole, r²SCAN+rVV10's values differed by a median 0.013 eV (1%). But three of those searches ended with another path or site, and had values up to fourfold, or 1.5 eV, apart. RPBE has no dispersion term, so can put a state that dispersion binds, as it does a large adsorbed molecule, far too high. The methods' agreement is therefore also counted without it. "], "members": [{"member": "(000-1)", "note": "Its own record lists a doubt.", "r²SCAN+rVV10": 0.13, "HSE06-D3(BJ)": 0.09, "rev-vdW-DF2": 0.11, "RPBE": 0.12}, {"member": "(0001)", "note": "Its own record lists a doubt.", "r²SCAN+rVV10": 0.11, "HSE06-D3(BJ)": 0.08, "rev-vdW-DF2": 0.06, "RPBE": 0.06}, {"member": "(11-20)", "r²SCAN+rVV10": 0.14, "HSE06-D3(BJ)": -0.05, "rev-vdW-DF2": 0.14, "RPBE": 0.13}], "agreement": {"margin": 0.03, "all methods but RPBE": {"on_each_member's_sign": {"agree": 2, "disagree": 1}, "on_each_pair's_order": {"agree": 0, "disagree": 1, "too_close_to_tell": 2}}, "all methods": {"on_each_member's_sign": {"agree": 2, "disagree": 1}, "on_each_pair's_order": {"agree": 0, "disagree": 1, "too_close_to_tell": 2}}, "HSE06-D3(BJ) against r²SCAN+rVV10": {"on_each_member's_sign": {"agree": 2, "disagree": 1}, "on_each_pair's_order": {"agree": 0, "disagree": 0, "too_close_to_tell": 3}, "mean_difference": -0.0867, "mean_absolute_difference_as_percent_of_the_mean_size": 68.4, "mean_absolute_difference_in_changes_between_members_as_percent_of_their_mean_size": null}, "rev-vdW-DF2 against r²SCAN+rVV10": {"on_each_member's_sign": {"agree": 3, "disagree": 0}, "on_each_pair's_order": {"agree": 0, "disagree": 0, "too_close_to_tell": 3}, "mean_difference": -0.0233, "mean_absolute_difference_as_percent_of_the_mean_size": 18.4, "mean_absolute_difference_in_changes_between_members_as_percent_of_their_mean_size": null}, "RPBE against r²SCAN+rVV10": {"on_each_member's_sign": {"agree": 3, "disagree": 0}, "on_each_pair's_order": {"agree": 0, "disagree": 0, "too_close_to_tell": 3}, "mean_difference": -0.0233, "mean_absolute_difference_as_percent_of_the_mean_size": 18.4, "mean_absolute_difference_in_changes_between_members_as_percent_of_their_mean_size": null}}}, {"quantity": "the segregation energy from a deep layer to the lowest site in the second outermost layer of the atoms that it replaces, with any cover left in place, in eV", "methods_and_checks": ["Plane-wave PAW DFT on slabs in VASP 6.6.1, with no zero-point terms. The structures were relaxed with r²SCAN+rVV10, and any other method is a single point on those. This sort of step missed our check against measurements. Against 6 measured segregation enthalpies on Si(001) and Ge(001), r²SCAN+rVV10 was off by 0.29 eV on average (53% of their mean size), and too low in 4. On the same structures the error was 0.30 eV (53%) in HSE06-D3(BJ), 0.26 eV (47%) in rev-vdW-DF2, 0.28 eV (51%) in RPBE. Of 9 differences over 0.3 eV between those cases, r²SCAN+rVV10 had the right sign in 8, and was off by 0.39 eV (72%) on average. The references are all one laboratory's, from growth that may not have reached equilibrium, and no compound was checked. These checks, and any counts of repeated searches, are from calculations in our DFT code, another code. On our DFT code's structures for 81 cases, VASP's barriers and energies differed from that code's by a mean 0.016 eV in r²SCAN+rVV10 (1.4% of their mean size), by 0.009 eV or less in HSE06-D3(BJ) and RPBE (under 1%), and by 0.031 eV in rev-vdW-DF2 (3%). In the 38 quickest of 64 cases that were repeated whole, r²SCAN+rVV10's values differed by a median 0.013 eV (1%). But three of those searches ended with another path or site, and had values up to fourfold, or 1.5 eV, apart. RPBE has no dispersion term, so can put a state that dispersion binds, as it does a large adsorbed molecule, far too high. The methods' agreement is therefore also counted without it. "], "members": [{"member": "(000-1)", "note": "Its own record lists a doubt.", "r²SCAN+rVV10": 0.02, "HSE06-D3(BJ)": 0.02, "rev-vdW-DF2": 0.02, "RPBE": 0.01}, {"member": "(0001)", "note": "Its own record lists a doubt.", "r²SCAN+rVV10": 0.03, "HSE06-D3(BJ)": 0.03, "rev-vdW-DF2": 0.03, "RPBE": 0.01}, {"member": "(11-20)", "r²SCAN+rVV10": 0.07, "HSE06-D3(BJ)": 0.05, "rev-vdW-DF2": 0.06, "RPBE": 0.06}], "agreement": {"margin": 0.03, "all methods but RPBE": {"on_each_member's_sign": {"agree": 1, "disagree": 0, "too_close_to_tell": 2}, "on_each_pair's_order": {"agree": 0, "disagree": 0, "too_close_to_tell": 3}}, "all methods": {"on_each_member's_sign": {"agree": 1, "disagree": 0, "too_close_to_tell": 2}, "on_each_pair's_order": {"agree": 0, "disagree": 0, "too_close_to_tell": 3}}, "HSE06-D3(BJ) against r²SCAN+rVV10": {"on_each_member's_sign": {"agree": 1, "disagree": 0, "too_close_to_tell": 2}, "on_each_pair's_order": {"agree": 0, "disagree": 0, "too_close_to_tell": 3}, "mean_difference": -0.00667, "mean_absolute_difference_as_percent_of_the_mean_size": 16.7, "mean_absolute_difference_in_changes_between_members_as_percent_of_their_mean_size": 40.0}, "rev-vdW-DF2 against r²SCAN+rVV10": {"on_each_member's_sign": {"agree": 1, "disagree": 0, "too_close_to_tell": 2}, "on_each_pair's_order": {"agree": 1, "disagree": 0, "too_close_to_tell": 2}, "mean_difference": -0.00333, "mean_absolute_difference_as_percent_of_the_mean_size": 8.3, "mean_absolute_difference_in_changes_between_members_as_percent_of_their_mean_size": 20.0}, "RPBE against r²SCAN+rVV10": {"on_each_member's_sign": {"agree": 1, "disagree": 0, "too_close_to_tell": 2}, "on_each_pair's_order": {"agree": 2, "disagree": 0, "too_close_to_tell": 1}, "mean_difference": -0.0133, "mean_absolute_difference_as_percent_of_the_mean_size": 33.3, "mean_absolute_difference_in_changes_between_members_as_percent_of_their_mean_size": 20.0}}}, {"quantity": "the segregation energy from a deep layer to a bare top site, whose covering atom goes to the gas as half a molecule, in eV", "methods_and_checks": ["Plane-wave PAW DFT on slabs in VASP 6.6.1, with no zero-point terms. The structures were relaxed with r²SCAN+rVV10, and any other method is a single point on those. This sort of step missed our check against measurements. Against 6 measured segregation enthalpies on Si(001) and Ge(001), r²SCAN+rVV10 was off by 0.29 eV on average (53% of their mean size), and too low in 4. On the same structures the error was 0.30 eV (53%) in HSE06-D3(BJ), 0.26 eV (47%) in rev-vdW-DF2, 0.28 eV (51%) in RPBE. Of 9 differences over 0.3 eV between those cases, r²SCAN+rVV10 had the right sign in 8, and was off by 0.39 eV (72%) on average. The references are all one laboratory's, from growth that may not have reached equilibrium, and no compound was checked. These checks, and any counts of repeated searches, are from calculations in our DFT code, another code. On our DFT code's structures for 81 cases, VASP's barriers and energies differed from that code's by a mean 0.016 eV in r²SCAN+rVV10 (1.4% of their mean size), by 0.009 eV or less in HSE06-D3(BJ) and RPBE (under 1%), and by 0.031 eV in rev-vdW-DF2 (3%). In the 38 quickest of 64 cases that were repeated whole, r²SCAN+rVV10's values differed by a median 0.013 eV (1%). But three of those searches ended with another path or site, and had values up to fourfold, or 1.5 eV, apart. RPBE has no dispersion term, so can put a state that dispersion binds, as it does a large adsorbed molecule, far too high. The methods' agreement is therefore also counted without it. "], "members": [{"member": "(0001)", "note": "Its own record lists a doubt.", "r²SCAN+rVV10": -0.86, "HSE06-D3(BJ)": -1.39, "rev-vdW-DF2": -0.79, "RPBE": -0.92}, {"member": "(11-20)", "r²SCAN+rVV10": -0.88, "HSE06-D3(BJ)": -1.32, "rev-vdW-DF2": -0.87, "RPBE": -1.0}], "agreement": {"margin": 0.03, "all methods but RPBE": {"on_each_member's_sign": {"agree": 2, "disagree": 0}, "on_each_pair's_order": {"agree": 0, "disagree": 1}}, "all methods": {"on_each_member's_sign": {"agree": 2, "disagree": 0}, "on_each_pair's_order": {"agree": 0, "disagree": 1}}, "HSE06-D3(BJ) against r²SCAN+rVV10": {"on_each_member's_sign": {"agree": 2, "disagree": 0}, "on_each_pair's_order": {"agree": 0, "disagree": 0, "too_close_to_tell": 1}, "mean_difference": -0.485, "mean_absolute_difference_as_percent_of_the_mean_size": 55.7, "mean_absolute_difference_in_changes_between_members_as_percent_of_their_mean_size": null}, "rev-vdW-DF2 against r²SCAN+rVV10": {"on_each_member's_sign": {"agree": 2, "disagree": 0}, "on_each_pair's_order": {"agree": 0, "disagree": 0, "too_close_to_tell": 1}, "mean_difference": 0.04, "mean_absolute_difference_as_percent_of_the_mean_size": 4.6, "mean_absolute_difference_in_changes_between_members_as_percent_of_their_mean_size": null}, "RPBE against r²SCAN+rVV10": {"on_each_member's_sign": {"agree": 2, "disagree": 0}, "on_each_pair's_order": {"agree": 0, "disagree": 0, "too_close_to_tell": 1}, "mean_difference": -0.09, "mean_absolute_difference_as_percent_of_the_mean_size": 10.3, "mean_absolute_difference_in_changes_between_members_as_percent_of_their_mean_size": null}}}]}